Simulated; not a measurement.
{"formula": "HgCr2S4", "space_group": "Fd-3m", "property": "the optical frequencies, with the atoms that move in each", "method": {"name": "lattice dynamics at Γ, starting from the crystal as relaxed in RPBE", "program": "our DFT code", "run_in": "RPBE", "as_run": ["Our DFT code calculated the vibrations at Γ by perturbation theory in RPBE, for the relaxed crystal, in its magnetic order."], "in_general": "The harmonic frequencies at the zone centre of the primitive cell are calculated in the ground state's own method and magnetic order, for a metal or an insulator. They leave out the longitudinal shift, anharmonicity and the rest of the zone, so they can't show that a crystal is stable. Against 15 or more crystals' measurements, r²SCAN's and HSE06's highest frequency was typically 2 or 3% off, more if soft. Our DFT code gives the force constants, or VASP the forces on displaced atoms, from which our own scripts take them. The scripts impose the crystal's symmetry and the acoustic sum rule, and find the modes.", "caveats": ["The ground state's runs didn't search the filling of the open d or f shell, so a state of lower energy, perhaps with a gap, may have been missed."]}, "notes": ["Our DFT code calculated the vibrations at Γ by perturbation theory in RPBE, for the relaxed crystal, in its magnetic order."], "values": {"lowest_optical_vibration_at_Γ_in_cm⁻¹": 59, "highest_vibration_at_Γ_without_the_longitudinal_shift_in_cm⁻¹": 345}, "structure": {"origin_choice": 2, "cell": {"a": 10.453}, "sites": [["Hg", "8a", 0.125, 0.125, 0.125], ["Cr", "16d", 0.5, 0.5, 0.5], ["S", "32e", 0.2671, 0.2671, 0.2671]], "relaxed_in": "RPBE", "starting_structure": "a calculated one from the Materials Project"}, "notes_on_the_results": {"notes": ["Optical vibrations at Γ in cm⁻¹, each with the element that has the largest share of its kinetic energy: 59 (×3, 98% Hg), 67 (×3, 48% Hg), 126 (×3, 56% Cr), 195 (×2, 83% Cr), 215 (×3, 62% Cr), 216 (×3, 100% S), 232 (×2, 100% S), 244 (×3, 99% S), 267 (×2, 83% S), 268 (×3, 56% S), 283 (87% Cr), 291 (×3, 50% S), 300 (×3, 99% S), 324 (×3, 61% S), 335 (87% S), 345 (100% S).", "Each element's frequency in cm⁻¹, if one of its atoms moved in every primitive cell, all in step, with the other atoms held, as a root mean square over sites and directions: Hg 71, Cr 229 and S 255. The root mean square of all the frequencies at Γ, with the three acoustic ones as zero, is 230 cm⁻¹."]}, "run_times": {"this_calculation": ["Our DFT code, RPBE DFPT Γ-point phonons with their ground state (14 atoms, 7×7×7 k-mesh, spin-polarised): 3.8 min on 16 vCPUs (AMD EPYC)."]}}